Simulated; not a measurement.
{"step": "AlH(CH3)2* → Al(CH3)2* + H*", "face": "RhAl(110)", "about": "Part of a network of reactions for the thermal atomic layer deposition of RhAl on itself. The slab was cut from the crystal at rev-vdW-DF2's lattice (a = 2.990 Å), and is 6.4 Å thick, with its lowest 50% of atoms held and Al and Rh outermost. In rev-vdW-DF2 it had the lowest surface energy of 8 endings of 5 low-index faces that aren't polar, each in its smallest cell, at chemical potentials midway between those of the film's equilibria with its two neighbouring solids. In rev-vdW-DF2's tests of this slab with Cl, CO and an adatom, a finer k-mesh than the energies' moved an energy of adsorption by up to 0.04 eV (2.3%), a wider cell (where the site was the same) by 0.009 eV (0.5%), and more held layers by 0.06 eV (3.7%), where the percentages are of those energies' mean size.", "method": "Plane-wave PAW DFT in our DFT code. rev-vdW-DF2 made the structures and vibrations, from starts that learned potentials proposed, and r²SCAN+rVV10, optB88-vdW and RPBE are single points on those structures. optB88-vdW is close kin to rev-vdW-DF2, so their agreement shows little, and RPBE has no dispersion, so it binds large fragments too weakly. A star marks what is adsorbed. Each fragment is alone in its cell on a clean face, where a film that grows is crowded and rough. Energies are electronic, with no zero-point energy unless they say so. The slab is Al32Rh32, with its lowest 32 atoms held, in a cell of 1.01 nm² by 25 Å, with a dipole correction. Its k-mesh is 2×2 shifted for structures and 3×3 for energies, which are extrapolated from a Gaussian smearing of 0.2 eV. Each energy had a search for lower electronic states. rev-vdW-DF2's also tested for a magnet, and the other methods have spin only where it found one. Wavenumbers are with the slab held still, so by the reduced mass the stretch of a bond to one of its atoms is too low, by up to about half where that atom is much the lighter. Reactants and products are each at their lowest found, and apart, from runs that aren't among those timed here. For a metal complex that any cycle doses, a whole silane, H2, O2, O3 and N2O, that is only among the forms in which it lands from the gas. Free molecules and solids were relaxed in rev-vdW-DF2 too, in cells and meshes of their own, and each method has one cutoff for them and the slab. Atoms count as bonded within 1.22 times the sum of their covalent radii plus 0.1 Å, and hollows of different stacking aren't told apart.", "search": "The learned potential PET-MAD began 18 scans and 40 guesses with the bonds half made, and refined the lowest, which it also tried at 24 other places. Another learned potential climbed from 32 copies of the lowest tops. A second search began from a low pose of AlH(CH3)2* that DFT had relaxed, and DFT also tried pulling that apart. DFT tried 3 of the lowest paths, and a lower one may exist. Moves between sites and conformers are taken to be faster than the step. One calculator jumped between all these structures, which is the likely cause of any warning on its trajectory's energy.", "known_errors": ["Against 15 barriers of small molecules on Ru, Rh, Ir and NiAl, derived from measurements (three are those of functionals that match molecular beams, one of them RPBE), the mean absolute error was 0.41 eV (46% of the mean size) in rev-vdW-DF2, 0.50 (55%) in r²SCAN+rVV10, 0.35 (39%) in optB88-vdW and 0.16 (18%) in RPBE. On average rev-vdW-DF2 put the 7 from the gas 0.56 eV (77%) too low, the 5 splittings on the surface 0.29 eV (31%) too low and the 3 recombinations 0.28 eV (22%) too high. In rev-vdW-DF2, 29 differences between them of over 0.2 eV (0.87 on average) were 58% off, and 86% had the right sign. So rev-vdW-DF2 missed our pass mark (0.2 eV and 25%, with differences under 50% off and 85% right in sign). RPBE met it. Trends between faces are barely tested. No measured case had a halogen, a precursor or a large ligand, or was on Mo or a silicide.", "In all 26 whole reactions that were checked against tabulated enthalpies (of metal halides, carbonyls and RuO₄), all four methods put the way from the gaseous precursor to the film too far uphill, by a mean 1.6 to 1.9 eV a molecule (47% to 57% of the mean size). Their spread doesn't show this error, and how it's shared among the steps is unknown.", "A random 162 steps were searched again on PET-MAD alone, about three times as hard and from another seed. In rev-vdW-DF2 its top was over 0.1 eV lower (about 14% of a typical barrier) in 24, and that much higher in 11. Only 10 of the lower ones were converged saddles that lead to the products, and those were at most 0.5 eV lower.", "As a test of the program alone, VASP made r²SCAN+rVV10 single points on the same structures for 1099 steps of smaller fragments without spin. Its barriers differed from our DFT code's by a mean 0.004 eV (0.6% of their mean size), and by at most 0.03."], "outcome": "The top is a saddle that was converged on DFT's forces, with a negative curvature along its mode. DFT relaxations from its two sides gave the structures before and after it. Those could stop at 0.05 eV/Å, so either may be a shelf and no true minimum. The Al–H distance is already 2.03 Å in the minimum before this saddle, as such a bond is stretched in the reactant too.", "top_above_the_reactants_eV": {"rev-vdW-DF2": 0.05, "r²SCAN+rVV10": 0.05, "optB88-vdW": 0.06, "RPBE": 0.04, "range": "0.02 eV, of values near zero (0.01 eV without RPBE)"}, "top_above_the_free_molecule_eV": {"rev-vdW-DF2": -2.38, "r²SCAN+rVV10": -2.67, "optB88-vdW": -2.3, "RPBE": -1.65, "range": "1.02 eV, 45% of their mean size (0.37 eV without RPBE)", "signs": "agree"}, "reaction_energy_eV": {"rev-vdW-DF2": 0.02, "r²SCAN+rVV10": -0.07, "optB88-vdW": 0.12, "RPBE": 0.13, "range": "0.20 eV, of values near zero (0.19 eV without RPBE)", "signs": "differ"}, "rates": {"about": "By transition-state theory, at kT/h over the highest in free energy of the top and the two sides, with no tunnelling, diffusion or count of equivalent paths. Where two fragments meet, a constant is per site, and is to be multiplied by both coverages. The adsorbate's atoms vibrate harmonically on a rigid slab, with imaginary modes and those under 50 cm⁻¹ raised to that, which understates the entropy of what is loosely bound.", "°C": [200, 300, 400], "forward": {"rev-vdW-DF2_zero_point_change_to_the_top_eV": -0.05, "rev-vdW-DF2_prefactor_over_the_top_at_300_°C_per_s": "1.2e+13", "log10_rate_constant_per_s": {"rev-vdW-DF2": [12.3, 12.4, 12.4], "r²SCAN+rVV10": [13.0, 13.1, 13.1], "optB88-vdW": [11.2, 11.4, 11.7], "RPBE": [11.1, 11.4, 11.6], "range": [1.9, 1.7, 1.5], "range_without_RPBE": [1.8, 1.7, 1.4]}}, "backward": {"rev-vdW-DF2_zero_point_change_to_the_top_eV": -0.05, "rev-vdW-DF2_prefactor_over_the_top_at_300_°C_per_s": "4.1e+13", "log10_rate_constant_per_s": {"rev-vdW-DF2": [13.0, 13.1, 13.1], "r²SCAN+rVV10": [12.8, 13.0, 13.1], "optB88-vdW": [13.0, 13.1, 13.1], "RPBE": [13.0, 13.1, 13.1], "range": [0.2, 0.1, 0.0], "range_without_RPBE": [0.2, 0.1, 0.0]}}, "from_the_gas": {"about": "Of an ideal gas that is trapped at every collision, and then either leaves or takes this step, on 15 sites a nm².", "collisions_per_site_and_s_at_10_Pa": [11000.0, 9600.0, 8900.0], "log10_chance_per_collision": {"rev-vdW-DF2": [0.0, 0.0, 0.0], "r²SCAN+rVV10": [0.0, 0.0, 0.0], "optB88-vdW": [0.0, 0.0, 0.0], "RPBE": [0.0, 0.0, 0.0], "range": [0.0, 0.0, 0.0], "range_without_RPBE": [0.0, 0.0, 0.0]}}}, "in_rev-vdW-DF2": {"apart": {"AlH(CH3)2*": "Al to 2 Al and 2 Rh; H to 1 Rh", "Al(CH3)2*": "Al to 2 Al and 2 Rh; C to 1 Rh", "H*": "H to 1 Al and 2 Rh"}, "along_the_path": {"before": {"eV_against_the_top_on_the_structures_mesh": -0.06, "parting_Al1–H10_Å": 2.03, "bonded": "Al to 2 Al and 2 Rh; H to 1 Rh"}, "top": {"eV_against_the_top_on_the_structures_mesh": 0.0, "parting_Al1–H10_Å": 2.67, "bonded": "Al to 2 Al and 2 Rh; H to 1 Rh"}, "after": {"eV_against_the_top_on_the_structures_mesh": -0.05, "parting_Al1–H10_Å": 3.21, "bonded": "Al to 2 Al and 2 Rh; H to 2 Rh"}}, "at_the_top": {"bonds_to_the_slab_Å": {"Al1–Rh(s)": [2.63, 2.64], "Al1–Al(s)": [2.98, 3.0], "H10–Rh(s)": [1.67]}, "own_bonds_Å": {"Al1–C2": 1.99, "Al1–C6": 1.99}, "bader_charge_e": 0.32, "bader_charges_e": {"Al1": 2.05, "C2": -0.71, "C6": -0.71}, "work_function_eV": {"clean": 5.05, "with_it": 5.01}, "d_band_centre_of_the_bonded_atoms_when_clean_eV": -1.61, "largest_move_of_a_slab_atom_Å": 0.13, "wavenumbers_cm-1": "327i 43 63 73 95 101 143 145 149 223 307 552 556 570 613 636 700 1166 1175 1379 1379 1386 1392 1621 2900 2901 2969 2974 2980 2982", "structure_Å": "Al1 0.00 0.00 2.07; C2 -1.36 0.95 3.16; H3 -2.08 1.60 2.65; H4 -1.95 0.20 3.72; H5 -0.83 1.57 3.90; C6 1.33 -0.95 3.20; H7 1.80 -0.22 3.87; H8 0.79 -1.68 3.83; H9 2.14 -1.50 2.69; H10 1.08 2.30 1.23; Al(s) -1.76 1.23 -0.02; Al(s) 1.75 -1.25 -0.01; Rh(s) -0.84 -1.18 -0.13; Rh(s) 0.91 1.25 -0.06"}}, "notes": ["In optB88-vdW, RPBE the top lies below the reactants or the products, so the barrier is only the rise to the higher of those."], "notes_on_the_results": {"doubts": ["AlH(CH3)2* is 0.44 eV higher in rev-vdW-DF2 in the lowest pose found with no bond past the usual limit."]}, "run_times": ["a search for a fragment's poses with the learned potential PET-MAD (74 atoms): 1,242 s on 16 vCPUs (Intel Xeon).", "a search for a step's saddles with the learned potential PET-MAD, 2 runs (74 atoms): 372 to 390 s each on 16 vCPUs (AMD EPYC).", "rev-vdW-DF2 search for a saddle and its ends in our DFT code, with the learned potential PET-MAD choosing the steps, 6 runs (74 atoms): 225 to 1,078 s each on 16 vCPUs (AMD EPYC, Intel Xeon).", "rev-vdW-DF2 relaxation of a slab in our DFT code (64 atoms): 21 s on 16 vCPUs (AMD EPYC).", "rev-vdW-DF2 single point on a slab in our DFT code, with a search for lower electronic states, 3 runs (64 to 74 atoms): 12 to 269 s each on 16 vCPUs (AMD EPYC).", "r²SCAN+rVV10 single point on a slab in our DFT code, with a search for lower electronic states, 2 runs (64 to 74 atoms): 72 to 341 s each on 16 vCPUs (AMD EPYC, Intel Xeon).", "optB88-vdW single point on a slab in our DFT code, with a search for lower electronic states, 2 runs (64 to 74 atoms): 21 to 48 s each on 16 vCPUs (AMD EPYC, Intel Xeon).", "RPBE single point on a slab in our DFT code, with a search for lower electronic states, 2 runs (64 to 74 atoms): 18 to 38 s each on 16 vCPUs (AMD EPYC, Intel Xeon).", "searches for saddles and their ends with a learned potential, and not DFT (74 atoms): 13 s on one shared H100.", "rev-vdW-DF2 force constants of an adsorbate by finite differences in our DFT code, 2 runs (74 atoms): 267 to 565 s each on 16 vCPUs (AMD EPYC, Intel Xeon)."]}